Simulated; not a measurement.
{"formula": "LaUCl6", "space_group": "P-6", "property": "magnetic ground state among collinear orders", "method": {"name": "r²SCAN+U (U = 1 eV on uranium)", "program": "dft", "known_error": "On oxides and halides of Ce and uranium we have tested it on only two measured magnets, which are too few to give its error."}, "notes": ["The moments are spins alone, and a site's is that within a sphere whose radius is about 0.4 of its atom's shortest bond.", "The values with spin–orbit coupling rest on a further run, with no atom moved and the spins started along c. All the others leave it out. A small change in an actinide's spin doesn't show that the coupling matters little.", "The moments on uranium are the spins alone, without the orbital moment, which opposes the spin and is usually as large or larger. The real moments on uranium, and their order, may be quite different, or they may vanish.", "In our tests on UO₂, CeO₂ and CeF₃, the gap in r²SCAN+U was about 1 to 3 eV too narrow (against the measured gaps in Chen and Kaltsoyannis, J. Phys. Chem. C 126, 11426, 2022; Lukens et al., Chemical Science, 2023; and Itoh et al., Journal of Luminescence, 2009).", "With spin–orbit coupling a gap in r²SCAN+U is usually too narrow, so it needn't be nearer the real one than the gap without."], "caution": "Some of these results are doubtful; see the notes after them.", "values": {"magnetic_order": "antiferromagnetic", "kind_of_order_is_decided_in_this_method": true, "net_moment_μB_per_formula_unit": 0.0, "site_moments_μB": {"U": [2.78, -2.78]}, "with_spin_orbit": {"sizes_of_spin_moments_μB": {"U": 2.67}}, "without_it_on_the_same_k_points": {"sizes_of_spin_moments_μB": {"U": 2.78}}, "list_of_orders": [{"order": "the ground state's order (spins opposed in all of the U–U pairs at 4.36 Å and half at 7.52 Å)", "energy_meV_per_magnetic_atom": -2.1}, {"order": "spins opposed in all of the U–U pairs at 4.36 Å and none at 7.52 Å", "energy_meV_per_magnetic_atom": -2.1}, {"order": "spins opposed in all of the U–U pairs at 4.36 Å and all at 7.52 Å", "energy_meV_per_magnetic_atom": -2.1}, {"order": "parallel spins", "energy_meV_per_magnetic_atom": 0}]}, "structure": {"cell": {"a": 7.531, "c": 4.356}, "sites": [["La", "1a", 0, 0, 0], ["U", "1d", "1/3", "2/3", 0.5], ["Cl", "3j", 0.0571, 0.4211, 0], ["Cl", "3k", 0.2777, 0.2489, 0.5]], "relaxed_in": "r²SCAN+U (U = 1 eV on uranium)", "starting_structure": "a calculated one from the Open Quantum Materials Database"}, "ground_state": {"method": "r²SCAN+U", "program": "dft", "energy_above_hull_meV_per_atom": 0}, "notes_on_the_results": {"notes": ["By their coarse meshes of k-points, the list's energies can be several meV off.", "Spins are opposed in all of the U–U pairs at 4.36 Å. The spins form alternating (101) layers, 3.6 Å apart.", "This is the lowest state found from nine collinear starts. The list's distances and energies, per U, are from rougher runs with fewer k-points, on the structure relaxed from parallel spins. With the full k-points, and relaxed only where that promised a gain, this state lies 2.1 meV per U below parallel spins. Relaxing this order promised next to no gain, so its structure is the one to which the parallel start relaxed. The list leaves out further states, from +0.1 up.", "An order of the f orbitals strains the crystal by up to 0.4% and shifts atoms by up to 0.02 Å, which is averaged out in the structure that is given. Before that averaging, U has 9 Cl at 2.93 to 2.98 Å.", "The electrons with a U may settle in several states, and this is the lowest that a search found in this cell. The orbitals with a U have less symmetry than the starting structure, and the atoms were free to follow."]}}